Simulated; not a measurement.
{"formula": "CoNi3Si8", "space_group": "Pm-3m", "property": "core-level shift in X-ray photoemission", "of": {"line": "Ni 2p", "reference": "NiAl, in space group 221"}, "method": {"name": "r²SCAN without spin–orbit coupling, with a core electron lifted to the Fermi level on one atom in a supercell of 48 atoms, and the valence electrons relaxed (ΔSCF). Our own script subtracts the reference crystal's result", "program": "VASP 6.6.1", "known_error": "In our tests on 43 lines of metals it missed the measured shifts by 0.3 eV on average, and Pd's and Pt's in intermetallics were about 0.6 too high."}, "notes": ["A positive shift is a higher binding energy than the reference's. The initial-state part is from the level's depth in the ground state, and the screening part is positive where the hole is screened less well than in the reference. Satellites, vibrations and surfaces are left out.", "The level's depth is from the crystal's own cell, and the screening part from two runs of the supercell with the same settings, with the hole and without. There the hole's atom is a species of its own, and the others may have softer PAW files.", "The reference was calculated at its measured structure."], "structure": {"cell": {"a": 5.351}, "sites": [["Co", "1a", 0, 0, 0], ["Ni", "3c", 0, 0.5, 0.5], ["Si", "8g", 0.2481, 0.2481, 0.2481]], "relaxed_in": "r²SCAN", "starting_structure": "an ordered model of a disordered alloy, made by putting other elements into a structure from the Materials Project or the Crystallography Open Database and relaxing it with the learned potential PET-OMat"}, "values": {"binding_energy_from_the_fermi_level_eV": 854.45, "binding_energy_shift_eV": 1.65, "initial_state_part_eV": 1.59, "screening_part_eV": 0.07, "counted_from": "the Fermi level", "reference_counted_from": "the Fermi level"}, "ground_state": {"method": "r²SCAN", "program": "our DFT code", "energy_above_hull_meV_per_atom": 0, "magnetic_order": "none"}, "run_times": {"this_property": ["VASP, r²SCAN ground state with its core levels, 2 runs: 33 s (2 atoms, 8,788 k-points) and 79 s (12 atoms, 9×9×9 k-mesh) on 16 vCPUs.", "VASP, r²SCAN ΔSCF core-level binding energy from a ground state and a core-hole run, 2 runs: 3.7 min (32 atoms, 4×4×4 k-mesh) and 9.1 min (48 atoms, 32 k-points) on 16 vCPUs (AMD EPYC).", "Together these used 3.9 vCPU-hours.", "Its runs, timed or not, include those on its reference."]}}